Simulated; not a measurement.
{"property": "capture of carriers at a defect's level", "host": "4H-SiC", "formula": "SiC", "space_group": "P6_3mc", "defect": "B on a site of Si next to vanadium (V, which isn't a vacancy) on a site of Si", "symbol": "B_Si–V_Si", "level": "(0/-1)", "lies_on": "the hexagonal site of Si and the quasi-cubic site of Si", "series": ["Capture at the levels of B_Si–V_Si in 4H-SiC", "Capture at the (0/-1) level of B_Si in 4H-SiC, alone and with a neighbouring defect", "Capture at the (0/-1) level of V_Si in 4H-SiC, alone and with a neighbouring defect"], "method": "Every value is calculated by DFT, and not measured, in our plane-wave PAW DFT code. Each is under its method's name: the screened hybrid HSE06; DD-r²SCAN, which is r²SCAN with a share of 1/ε∞ = 0.151 of unscreened exact exchange; the middle-range hybrid HISS; or plain r²SCAN, whose gap is too narrow. The cell has 160 sites, on r²SCAN's lattice, with a shifted 2×2×2 k-mesh and smooth cutoffs centred on 390 eV (HSE06, DD-r²SCAN, HISS and r²SCAN). Each charge's start came from a search of many sites, shapes and spins in r²SCAN and HSE06, on an earlier build. HSE06 relaxed those starts. To find two states that a downhill path joins, one charge's structure is then given the other charge and relaxed. Each method relaxed both states at those spins, and followed each along the line through the minima, with closed shells kept unpolarised. Lower electronic states were searched for at both minima's structures, and not at the other points. The points take a looser SCF tolerance than the default, which moved a test's energy by under 0.2 meV. Where the carrier leaves its orbital on the defect, the difference of the two curves is extended as a straight line. Levels have Kumagai and Oba's correction (Phys. Rev. B 89, 195205), and count from that method's own band edges. The ions beyond the cell are added, as a second vibration that a point charge displaces, to the relaxation energies, Huang–Rhys factors, light, barriers and cross-sections. Cross-sections follow Alkauskas, Yan and Van de Walle (Phys. Rev. B 90, 075202), on each method's anharmonic curves. All take HSE06's electron–phonon coupling with the bands within 26 meV of the edge, uncorrected for the cell's charge, and a point charge's Sommerfeld factor at HSE06's harmonic mean mass. That analysis is by our own code. There is no spin–orbit coupling, dispersion term, vibrational entropy or narrowing of the gap by vibrations.", "lab_check": {"result": "This kind missed most of the marks that were set before it was compared with measurements. Only its levels passed. The figures are HSE06's, mostly for Si, Ge and GaN, and no gate oxide or silicon nitride was checked.", "levels": "Passed in HSE06 and DD-r²SCAN, and missed in the other two. 55 of 57 were found, and missed by 0.13 eV on average (10% of the gap), and by up to 0.67. DD-r²SCAN's missed by 0.13, HISS's by 0.18 and r²SCAN's by 0.28. Differences within a host missed by 0.14 eV, which is 90% of their mean size, though those over 0.2 eV had the right sign in 93% of pairs. The only three in oxides (Ga₂O₃ and ZnO) were all about 0.4 eV too shallow (34 to 71% of their depth). HSE06's gaps of GaN and AlN are 8% too narrow, and the other hybrids' 5 to 16% too wide. Oxides' gaps may be further off.", "relaxation_energies": "Missed. 20 were too large by 0.17 eV on average (53% of the measured mean), as an offset and not a factor, and the other hybrids' were larger still. In GaN about 0.07 eV of that comes from how the measured ones are defined. Changes within a host were good to 28%, and those over 0.1 eV had the right sign in 96% of pairs. Ten phonon energies were 37% too low, largely as they leave out the ions beyond the cell.", "light": "Missed. All 16 energies were too low, by 0.45 eV on average (17%; DD-r²SCAN's missed by 12% and HISS's by 11%) and by up to 1.3 in ZnO, though changes over 0.2 eV within a host all had the right sign. Ten widths in GaN were within 11% on average, but their order was unreliable.", "cross_sections": "Missed badly. 30 of 44 got a value. The 16 that release under three times their relaxation energy were off by a median factor of 10, and by up to 10⁵. The other 14 were off by a median factor of about 6,000, and by up to 10¹⁰ or more, nearly all too low, as were all 7 at attractive centres.", "barriers": "Missed. The cross-sections' own had a value for only 11, which missed by 0.02 eV on average, or as much as their size. Of the 16 classical barriers on the curves, 8 were under 0.1 eV, and the rest were 0.12 to 2.3 eV. So a high barrier or a small cross-section here doesn't show that the real capture is slow."}, "known_error": "A random sample, of 69 levels of 25 defects, was repeated in HSE06 in a cell about twice as large, at one k-point. In gaps over 2 eV the levels moved by 0.3% of the gap on average, the relaxation energies by 1.5% of their mean and the barriers by 5% of theirs. In narrower gaps those were 1.3%, 7% and 27%, the last mostly in a few cases. Cross-sections typically moved under twofold, but at worst by over 10⁵ (in Ge). By the later, fuller set of those repeats, about one in nine distances between the minima, and one in seven Huang–Rhys factors, moved by 10% or more. Searching 26 crossings in all coordinates changed their barriers by about 20% of their mean, and lowered 5 by over 0.1 eV. In a small cell, VASP's HSE06 repeated 172 sums of the two relaxation energies to 0.3% of their mean in the wider gaps, and to 0.5% in the narrower. In one more it ended in another electronic state, and was 55% higher. A barrier that rests on an extended curve is rough. Searching 61 defects again, with three times the random moves, found a lower state at 7 of their 183 stable charges (4%).", "definitions": "Q is the mass-weighted distance along the straight line from the higher charge's minimum (x = 0) to the lower's (x = 1). A charge's relaxation energy is its energy at the other's structure above its own minimum. Its phonon energy is from the cell's curvature along Q about that minimum, and its Huang–Rhys factor counts the phonons in its relaxation. A barrier on the curves is the least classical energy at which the two states meet, with the carrier at its band's edge. Tunnelling or a crossing off the line can make a real activation energy far lower, and a repulsive centre's field adds to it. Marcus's is (released − λ)²/4λ, for the mean relaxation energy λ, where the two are within twofold. A capture is inverted if it releases more than the final charge's relaxation energy. Light's energies are vertical ones, between the level and that band's edge. They're given where they lie in the gap and both charges keep the carrier on the defect, and don't show that it glows. A width is at half height, for a Gaussian. It takes one vibration along the line for all those in the cell, and so is narrower than they would give wherever soft and stiff ones both take part. A cross-section is for direct capture by many phonons alone, into one final structure, and is the coefficient over √(3kT/m), with the density-of-states mass. It leaves out capture through excited or hydrogen-like states, other vibrations, Auger capture and light, so a real one can be far larger. The carrier is taken to be in its band, though many oxides trap holes by themselves. A host's atom between the sites, with an empty site beside it, has sometimes just swung aside by about 1 Å, with its bonds whole. A small v is a vacancy.", "band_gap_eV": {"HSE06": 3.14, "DD-r²SCAN": 3.5, "HISS": 3.68, "r²SCAN": 2.61}, "level_above_valence_band_eV": {"HSE06": 1.52, "DD-r²SCAN": 1.66, "HISS": 1.49, "r²SCAN": 1.43}, "distance_between_the_minima_u½Å": {"HSE06": 0.65, "DD-r²SCAN": 0.68, "HISS": 0.68, "r²SCAN": 0.64}, "longest_move_of_an_atom_Å": {"HSE06": 0.07, "DD-r²SCAN": 0.08, "HISS": 0.08, "r²SCAN": 0.07}, "part_of_each_relaxation_energy_from_ions_beyond_the_cell_eV": 0.09, "states": [{"charge": 0, "net_spin_μB": 0, "structure_in_HSE06": "One B lies on a 4-fold site of Si, with 4 C at 1.74 to 1.82 Å. One V lies on a 4-fold site of Si, with 4 C at 1.89 to 1.96 Å. Those two atoms are 3.03 Å apart.", "relaxation_energy_eV": {"HSE06": 0.36, "DD-r²SCAN": 0.36, "HISS": 0.39, "r²SCAN": 0.32}, "phonon_energy_meV": {"HSE06": 73, "DD-r²SCAN": 71, "HISS": 74, "r²SCAN": 69}, "Huang_Rhys_factor": {"HSE06": 4.4, "DD-r²SCAN": 4.6, "HISS": 4.8, "r²SCAN": 4.1}}, {"charge": -1, "net_spin_μB": 1, "structure_in_HSE06": "One B lies on a 4-fold site of Si, with 4 C at 1.73 to 1.79 Å. One V lies on a 4-fold site of Si, with 4 C at 1.95 to 2.02 Å. Those two atoms are 3.00 Å apart.", "relaxation_energy_eV": {"HSE06": 0.37, "DD-r²SCAN": 0.37, "HISS": 0.41, "r²SCAN": 0.33}, "phonon_energy_meV": {"HSE06": 74, "DD-r²SCAN": 72, "HISS": 75, "r²SCAN": 70}, "Huang_Rhys_factor": {"HSE06": 4.5, "DD-r²SCAN": 4.7, "HISS": 5.0, "r²SCAN": 4.2}}], "electron_capture": {"reaction": "B_Si–V_Si(0) + e⁻ → B_Si–V_Si(-1)", "centre": "neutral", "energy_released_eV": {"HSE06": 1.62, "DD-r²SCAN": 1.84, "HISS": 2.2, "r²SCAN": 1.18}, "barrier_rests_on_an_extended_curve_in": "HSE06, DD-r²SCAN and HISS", "Marcus's_barrier_eV": {"HSE06": 1.1, "DD-r²SCAN": 1.48, "HISS": 2.01, "r²SCAN": 0.55}, "emitted_light_eV": {"HSE06": 1.25, "DD-r²SCAN": 1.47, "HISS": 1.78, "r²SCAN": 0.85}, "its_width_at_0_K_eV": {"HSE06": 0.42, "DD-r²SCAN": 0.42, "HISS": 0.45, "r²SCAN": 0.39}, "absorbed_light_that_frees_the_carrier_eV": {"HSE06": 1.98, "DD-r²SCAN": 2.2, "HISS": 2.58, "r²SCAN": 1.5}, "doubts_on_the_cross_section": "In HSE06 the capture releases over three times its relaxation energy, where one vibration gives far too little, and other routes usually take over.", "direct_multiphonon_cross_section_at_300_K_cm²": {"HSE06": 3.8e-21, "DD-r²SCAN": 1.2e-22, "HISS": 2e-24, "r²SCAN": 6.7e-19}, "its_range_among_the_hybrids_in_decades": 3.3, "in_HSE06": {"coupling_eV_per_u½Å": 0.023, "coupling_taken_at": "B_Si–V_Si(-1)", "Sommerfeld_factor_at_300_K": 1.0, "coefficient_at_300_K_cm³_per_s": 7.5e-14, "cross_section_cm²": {"150 K": 3.5e-21, "450 K": 7.1e-21}, "its_activation_energy_near_300_K_eV": 0.02}}, "hole_capture": {"reaction": "B_Si–V_Si(-1) + h⁺ → B_Si–V_Si(0)", "centre": "attractive", "energy_released_eV": {"HSE06": 1.52, "DD-r²SCAN": 1.66, "HISS": 1.49, "r²SCAN": 1.43}, "Marcus's_barrier_eV": {"HSE06": 0.93, "DD-r²SCAN": 1.14, "HISS": 0.74, "r²SCAN": 0.94}, "emitted_light_eV": {"HSE06": 1.17, "DD-r²SCAN": 1.3, "HISS": 1.1, "r²SCAN": 1.11}, "its_width_at_0_K_eV": {"HSE06": 0.4, "DD-r²SCAN": 0.4, "HISS": 0.42, "r²SCAN": 0.38}, "absorbed_light_that_frees_the_carrier_eV": {"HSE06": 1.89, "DD-r²SCAN": 2.04, "HISS": 1.9, "r²SCAN": 1.76}, "doubts_on_the_cross_section": "In HSE06 the capture releases over three times its relaxation energy, where one vibration gives far too little, and other routes usually take over. An attractive centre often captures much faster through its hydrogen-like states.", "direct_multiphonon_cross_section_at_300_K_cm²": {"HSE06": 9.2e-20, "DD-r²SCAN": 9.8e-21, "HISS": 4.1e-19, "r²SCAN": 1.1e-19}, "its_range_among_the_hybrids_in_decades": 1.6, "in_HSE06": {"coupling_eV_per_u½Å": 0.03, "coupling_taken_at": "B_Si–V_Si(-1)", "Sommerfeld_factor_at_300_K": 13.0, "coefficient_at_300_K_cm³_per_s": 8.4e-13, "cross_section_cm²": {"150 K": 1.2e-19, "450 K": 1.3e-19}, "its_activation_energy_near_300_K_eV": 0.01}}, "agreement_between_methods": {"the_level_lies": {"in the gap's lower half": "HSE06, DD-r²SCAN and HISS", "in the gap's upper half": "r²SCAN"}, "the_lower_barrier_on_the_curves_is": {"the electron's": "HSE06 and r²SCAN", "the hole's": "DD-r²SCAN and HISS"}, "the_electron's_capture_is": {"inverted": "HSE06, DD-r²SCAN, HISS and r²SCAN"}, "the_hole's_capture_is": {"inverted": "HSE06, DD-r²SCAN, HISS and r²SCAN"}, "range_of_λ_among_the_hybrids_as_percent_of_its_mean": 10}, "atoms_in_HSE06": {"orbital_that_takes_the_carrier": "By Löwdin's projections at x = 0.5 and one k-point, which can make like atoms differ, it has 81% on V1 (mostly d), and 1% on the half of the atoms that is furthest from the defect.", "bonds_and_near_distances_that_change_most_Å_from_0_to_-1": ["C4–B1 1.816 → 1.734", "C7–V1 1.956 → 2.021", "C5–V1 1.918 → 1.975", "C4–V1 1.891 → 1.947", "C6–V1 1.918 → 1.957", "Si1–C7 1.908 → 1.872"], "columns": "atom | place at x = 0, in Å from the defect's middle | move to x = 1, in Å | moments at x = 0 and 1, in μB | Bader charges likewise", "nearest_atoms": ["B1 | 0.76 0.44 -1.24 | 0.02 0.01 0.03 | 0.00 0.01 | 1.73 1.74", "V1 | -0.76 -0.44 1.24 | 0.01 -0.01 -0.02 | 0.00 0.95 | 1.74 1.67", "C1 | 2.18 -0.40 -1.78 | 0.01 0.00 -0.01 | 0.00 0.00 | -2.69 -2.70", "C2 | 0.75 2.09 -1.78 | 0.00 0.01 -0.01 | 0.00 0.00 | -2.69 -2.70", "C3 | -0.69 -0.40 -1.78 | -0.01 0.00 0.02 | 0.00 0.00 | -2.69 -2.67", "C4 | 0.78 0.45 0.58 | 0.04 0.04 -0.05 | 0.00 -0.01 | -2.20 -2.37", "C5 | -2.36 0.46 0.69 | -0.03 0.03 -0.02 | 0.00 0.00 | -2.45 -2.59", "C6 | -0.78 -2.28 0.69 | 0.00 -0.06 0.00 | 0.00 -0.01 | -2.46 -2.58", "C7 | -0.79 -0.45 3.19 | -0.01 -0.02 0.04 | 0.00 0.00 | -2.48 -2.60", "Si1 | -2.34 -1.35 3.84 | 0.01 0.01 0.01 | 0.00 0.01 | 2.84 2.85"]}, "curves_in_HSE06": {"columns": "x | Q in u½Å | the cell's energy in eV above its own minimum, of B_Si–V_Si(0) | of B_Si–V_Si(-1). Brackets mark a point that the curve leaves out, as one charge's electrons are changing their state there or before it, and a dash one that wasn't obtained.", "points": ["-2.96 | -1.93 | 2.612 | –", "-2.20 | -1.43 | 1.410 | –", "-1.46 | -0.95 | 0.609 | –", "-0.72 | -0.47 | 0.144 | (0.805)", "0.00 | 0.00 | 0.000 | 0.279", "0.25 | 0.16 | 0.017 | 0.157", "0.50 | 0.33 | 0.067 | 0.070", "0.75 | 0.49 | 0.151 | 0.017", "1.00 | 0.65 | 0.266 | 0.000", "2.48 | 1.61 | 1.585 | 0.600", "3.25 | 2.12 | 2.712 | 1.401", "4.07 | 2.65 | 4.211 | 2.604"]}, "host_crystal": {"primitive_cell_Å": ["3.0779 0.0000 0.0000", "-1.5390 2.6655 0.0000", "0.0000 0.0000 10.0772"], "supercell_matrix": [[0, 4, 0], [2, -1, -1], [-5, -2, 0]], "nearest_image_Å": 12.3, "means_over_directions_in_r²SCAN": {"optical_permittivity": 6.64, "static_permittivity": 10.0, "mean_longitudinal_optical_phonon_meV": 121}, "masses_of_one_band_and_valley_in_HSE06": {"electron": {"density_of_states": 0.35, "harmonic_mean": 0.34}, "hole": {"density_of_states": 1.6, "harmonic_mean": 0.68}}}, "run_times": ["HSE06 relaxation and search for lower electronic states in our DFT code, 3 runs (160 atoms): 22 to 40 s each on one H100.", "HSE06 in our DFT code: both charges' relaxations, the points of both curves, and the searches for lower electronic states (160 atoms): 210 s on one H100.", "HSE06 relaxation of the perfect supercell, and band edges in the primitive cell, in our DFT code (160 atoms): 12 s on one H200.", "HSE06 electron–phonon couplings with the band edges in our DFT code (160 atoms): 103 s on one H100.", "DD-r²SCAN in our DFT code: both charges' relaxations, the points of both curves, and the searches for lower electronic states (160 atoms): 267 s on one H100.", "DD-r²SCAN relaxation of the perfect supercell, and band edges in the primitive cell, in our DFT code (160 atoms): 15 s on one H100.", "HISS in our DFT code: both charges' relaxations, the points of both curves, and the searches for lower electronic states (160 atoms): 325 s on one H100.", "HISS relaxation of the perfect supercell, and band edges in the primitive cell, in our DFT code (160 atoms): 33 s on one H200.", "r²SCAN in our DFT code: both charges' relaxations, the points of both curves, and the searches for lower electronic states (160 atoms): 1,154 s on 32 vCPUs (AMD EPYC 9755).", "r²SCAN relaxation of the perfect supercell, and band edges in the primitive cell, in our DFT code (160 atoms): 17 s on 32 vCPUs (AMD EPYC)."]}